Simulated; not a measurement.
{"formula": "Ba6N2Te3", "space_group": "R-3c", "property": "electronic permittivity and Born charges", "method": {"name": "HSE06 perturbation theory, with the ions held, on the structure from r²SCAN+rVV10", "program": "dft", "known_error": "In our tests of HSE06 on 19 crystals without moments, the electronic permittivity was typically 2% from the measured one, and at worst 35% too low."}, "notes": ["The indices and the reflectance, at normal incidence, hold well below the gap and above the vibrations, and the polarisability is by Clausius and Mossotti's relation. A single permittivity is a mean over directions, and the single index and the reflectance follow from the mean electronic permittivity. The principal indices are listed lowest first, and the birefringence is their spread.", "Tensors have x along a and y in the plane of a and b, and a Born tensor is that of the atom at its site's listed position, with a row for each direction of the field. An element's sites are numbered in the structure's order.", "The structure's stability wasn't tested in HSE06.", "The values leave out spin–orbit coupling.", "The remaining notes are on the crystal's structure and ground state.", "The gap in r²SCAN+rVV10 is typically 20 to 30% too narrow, by our tests."], "structure": {"cell": {"a": 13.337, "c": 14.47}, "sites": [["Ba", "36f", 0.0311, 0.1681, 0.3788], ["N", "6a", 0, 0, 0.25], ["N", "6b", 0, 0, 0], ["Te", "18e", 0.3894, 0, 0.25]], "relaxed_in": "r²SCAN+rVV10", "starting_structure": "a guess, made by putting other elements into another crystal's structure, and relaxing or resizing it with learned potentials"}, "values": {"electronic_permittivity": 5.92, "refractive_index": 2.43, "principal_refractive_indices": [2.432, 2.432, 2.434], "birefringence": 0.002, "reflectance_below_the_gap": 0.174, "electronic_polarisability_Å3_per_formula_unit": 55.1, "electronic_permittivity_tensor": [[5.91, 0, 0], [0, 5.91, 0], [0, 0, 5.92]], "born_charges_e": [{"site": "Ba", "mean": 2.58, "tensor": [[2.36, -0.25, -0.01], [-0.24, 2.72, 0.03], [0.04, -0.01, 2.65]]}, {"site": "N1", "mean": -3.72, "tensor": [[-3.17, 0, 0], [0, -3.17, 0], [0, 0, -4.83]]}, {"site": "N2", "mean": -4.02, "tensor": [[-3.82, -0.09, 0], [0.09, -3.82, 0], [0, 0, -4.44]]}, {"site": "Te", "mean": -2.57, "tensor": [[-2.63, 0, 0], [0, -2.87, -0.14], [0, -0.12, -2.21]]}]}, "ground_state": {"method": "r²SCAN+rVV10", "program": "dft", "energy_above_hull_meV_per_atom": 0, "magnetic_order": "none"}, "run_times": {"this_property": ["HSE06 single point (22 atoms, 2×2×2 k-mesh): 24 s on 16 vCPUs (AMD EPYC).", "HSE06 DFPT permittivity and Born charges with their ground state (22 atoms, 2×2×2 k-mesh, further k-points of its own for the field's response): 3.4 min on 32 vCPUs (Intel Xeon).", "Together these used 1.9 vCPU-hours."]}}